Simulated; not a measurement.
{"formula": "Ti5IrPd4", "space_group": "P4/mmm", "property": "a calculation that gave no result", "of": {"calculation": "magnetocrystalline anisotropy", "settings": {"functional": "r2SCAN", "self-consistent": false}}, "method": {"name": "magnetocrystalline anisotropy, for the crystal as relaxed in r²SCAN", "program": "dft"}, "notes": ["The remaining notes are on the crystal's structure and ground state.", "r²SCAN can give a metal moments that are too large, or that the real one lacks, and can choose the wrong order."], "caution": "The crystal's structure or ground state is in some doubt; see the notes after the results.", "structure": {"cell": {"a": 2.853, "c": 18.879}, "sites": [["Ti", "1a", 0, 0, 0], ["Ti", "2g", 0, 0, 0.2021], ["Ti", "2g", 0, 0, 0.4063], ["Ir", "1d", 0.5, 0.5, 0.5], ["Pd", "2h", 0.5, 0.5, 0.1015], ["Pd", "2h", 0.5, 0.5, 0.3035]], "relaxed_in": "r²SCAN", "starting_structure": "a calculated one from the Alexandria database"}, "ground_state": {"method": "r²SCAN", "program": "dft", "energy_above_hull_meV_per_atom": 27, "magnetic_order": "antiferromagnetic", "kind_of_order_is_decided_in_this_method": false}, "notes_on_the_results": {"notes": ["The anisotropy is not settled, since the spins' response to spin–orbit coupling could not be solved.", "The remaining notes are on the crystal's structure and ground state.", "The magnetic order is undecided, since the lowest states are too close to rank with confidence."]}, "run_times": {"this_calculation": ["r²SCAN single point with force-theorem magnetic anisotropy, stopped by an error (20 atoms, 169 k-points, spin-polarised): 50 s on 16 vCPUs (AMD EPYC)."]}}